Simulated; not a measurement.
{"formula": "Ca4Al6O12Te", "space_group": "I-43m", "property": "shifts of the vibrations at Γ with pressure", "method": {"name": "harmonic modes at Γ, from force constants by perturbation theory in r²SCAN, in cells with 2% less and more volume, with the shape and atoms relaxed", "program": "The DFT code, with our own scripts for the modes and their slopes", "known_error": "In our tests on 14 insulators without moments, half of 62 measured slopes, all under 10 cm⁻¹ per GPa, were met within 0.4, and nine in ten within 1.1."}, "notes": ["A Grüneisen parameter is −d ln ν/d ln V, and a slope is that times the frequency over the bulk modulus, both at zero pressure and 0 K.", "Under 50 cm⁻¹ neither a Grüneisen parameter nor a slope counts as a value, since a small error in the forces can change them much.", "In our tests, two codes' Grüneisen parameters differed by up to 0.15 for lines above 170 cm⁻¹, and mostly by up to 0.4 for those from 90 to 150, and none under 90 was compared. For a line near 90 cm⁻¹ that pressure softens fast, they were −5.9 and −4.4.", "Polar modes are taken at their transverse frequencies.", "The values leave out spin–orbit coupling.", "The remaining notes are on the crystal's structure and ground state.", "The gap in r²SCAN is typically 20 to 30% too narrow, by our tests.", "With spin–orbit coupling a gap in r²SCAN is usually too narrow, so it needn't be nearer the real one than the gap without."], "structure": {"cell": {"a": 9.161}, "sites": [["Ca", "8c", 0.1968, 0.1968, 0.1968], ["Al", "12d", 0.25, 0.5, 0], ["O", "24g", 0.1504, 0.1504, 0.4371], ["Te", "2a", 0, 0, 0]], "relaxed_in": "r²SCAN", "starting_structure": "a calculated one from the Materials Project"}, "values": {"highest_mode_slope_cm-1_per_GPa": 8.0, "highest_mode_gruneisen_parameter": 0.82, "least_gruneisen_parameter_of_modes_from_50_cm-1": -2.6, "modes": [{"frequency_cm-1": 48, "symmetry": "T1", "allowed_in": "neither Raman nor infrared", "gruneisen_parameter": null, "slope_cm-1_per_GPa": null, "kinetic_energy_and_motion": "O 50%, Ca 35%"}, {"frequency_cm-1": 73, "symmetry": "T2", "allowed_in": "Raman and infrared", "gruneisen_parameter": -2.6, "slope_cm-1_per_GPa": -2.0, "kinetic_energy_and_motion": "Te 46%, Ca 25%, O 25%"}, {"frequency_cm-1": 101, "symmetry": "T2", "allowed_in": "Raman and infrared", "gruneisen_parameter": -2.3, "slope_cm-1_per_GPa": -2.5, "kinetic_energy_and_motion": "O 54%, Te 27%"}, {"frequency_cm-1": 143, "symmetry": "A1", "allowed_in": "Raman", "gruneisen_parameter": 1.9, "slope_cm-1_per_GPa": 3.0, "kinetic_energy_and_motion": "Ca 68%, O 32%"}, {"frequency_cm-1": 180, "symmetry": "T2", "allowed_in": "Raman and infrared", "gruneisen_parameter": 2.6, "slope_cm-1_per_GPa": 5.0, "kinetic_energy_and_motion": "Ca 84%"}, {"frequency_cm-1": 185, "symmetry": "A2", "allowed_in": "neither Raman nor infrared", "gruneisen_parameter": -0.87, "slope_cm-1_per_GPa": -1.7, "kinetic_energy_and_motion": "Al 74%, O 26%"}, {"frequency_cm-1": 189, "symmetry": "E", "allowed_in": "Raman", "gruneisen_parameter": 1.71, "slope_cm-1_per_GPa": 3.4, "kinetic_energy_and_motion": "Ca 95%"}, {"frequency_cm-1": 195, "symmetry": "T1", "allowed_in": "neither Raman nor infrared", "gruneisen_parameter": -0.9, "slope_cm-1_per_GPa": -1.9, "kinetic_energy_and_motion": "O 61%, Ca 23%, Al 16%"}, {"frequency_cm-1": 234, "symmetry": "T2", "allowed_in": "Raman and infrared", "gruneisen_parameter": 0.42, "slope_cm-1_per_GPa": 1.1, "kinetic_energy_and_motion": "O 57%, Ca 34%"}, {"frequency_cm-1": 246, "symmetry": "A1", "allowed_in": "Raman", "gruneisen_parameter": 0.28, "slope_cm-1_per_GPa": 0.7, "kinetic_energy_and_motion": "O 71%, Ca 29%"}, {"frequency_cm-1": 278, "symmetry": "E", "allowed_in": "Raman", "gruneisen_parameter": 0.05, "slope_cm-1_per_GPa": 0.2, "kinetic_energy_and_motion": "O 85%"}, {"frequency_cm-1": 288, "symmetry": "T1", "allowed_in": "neither Raman nor infrared", "gruneisen_parameter": 0.84, "slope_cm-1_per_GPa": 2.6, "kinetic_energy_and_motion": "Al 39%, O 37%, Ca 24%"}, {"frequency_cm-1": 306, "symmetry": "T2", "allowed_in": "Raman and infrared", "gruneisen_parameter": 0.62, "slope_cm-1_per_GPa": 2.0, "kinetic_energy_and_motion": "O 73%"}, {"frequency_cm-1": 406, "symmetry": "T2", "allowed_in": "Raman and infrared", "gruneisen_parameter": 0.66, "slope_cm-1_per_GPa": 2.9, "kinetic_energy_and_motion": "O 55%, Al 42%"}, {"frequency_cm-1": 408, "symmetry": "T1", "allowed_in": "neither Raman nor infrared", "gruneisen_parameter": 0.64, "slope_cm-1_per_GPa": 2.8, "kinetic_energy_and_motion": "Al 41%, O 41%, Ca 17%"}, {"frequency_cm-1": 431, "symmetry": "T2", "allowed_in": "Raman and infrared", "gruneisen_parameter": 1.2, "slope_cm-1_per_GPa": 5.5, "kinetic_energy_and_motion": "O 64%, Al 26%"}, {"frequency_cm-1": 472, "symmetry": "E", "allowed_in": "Raman", "gruneisen_parameter": 0.37, "slope_cm-1_per_GPa": 1.9, "kinetic_energy_and_motion": "O 66%, Al 30%"}, {"frequency_cm-1": 484, "symmetry": "A1", "allowed_in": "Raman", "gruneisen_parameter": 1.5, "slope_cm-1_per_GPa": 7.7, "kinetic_energy_and_motion": "O 97%"}, {"frequency_cm-1": 536, "symmetry": "T1", "allowed_in": "neither Raman nor infrared", "gruneisen_parameter": 1.11, "slope_cm-1_per_GPa": 6.4, "kinetic_energy_and_motion": "O 58%, Al 42%"}, {"frequency_cm-1": 538, "symmetry": "E", "allowed_in": "Raman", "gruneisen_parameter": 1.4, "slope_cm-1_per_GPa": 8.1, "kinetic_energy_and_motion": "O 56%, Al 43%"}, {"frequency_cm-1": 646, "symmetry": "T2", "allowed_in": "Raman and infrared", "gruneisen_parameter": 0.96, "slope_cm-1_per_GPa": 6.7, "kinetic_energy_and_motion": "Al 69%, O 31%; stretches Al–O"}, {"frequency_cm-1": 693, "symmetry": "T2", "allowed_in": "Raman and infrared", "gruneisen_parameter": 0.92, "slope_cm-1_per_GPa": 6.8, "kinetic_energy_and_motion": "Al 67%, O 33%; stretches Al–O"}, {"frequency_cm-1": 812, "symmetry": "A2", "allowed_in": "neither Raman nor infrared", "gruneisen_parameter": 1.02, "slope_cm-1_per_GPa": 8.8, "kinetic_energy_and_motion": "O 74%, Al 26%; stretches Al–O"}, {"frequency_cm-1": 844, "symmetry": "T2", "allowed_in": "Raman and infrared", "gruneisen_parameter": 1.04, "slope_cm-1_per_GPa": 9.4, "kinetic_energy_and_motion": "O 74%, Al 26%; stretches Al–O"}, {"frequency_cm-1": 869, "symmetry": "T1", "allowed_in": "neither Raman nor infrared", "gruneisen_parameter": 1.05, "slope_cm-1_per_GPa": 9.8, "kinetic_energy_and_motion": "O 74%, Al 26%; stretches Al–O"}, {"frequency_cm-1": 890, "symmetry": "E", "allowed_in": "Raman", "gruneisen_parameter": 0.74, "slope_cm-1_per_GPa": 7.0, "kinetic_energy_and_motion": "O 88%; stretches Al–O"}, {"frequency_cm-1": 914, "symmetry": "T1", "allowed_in": "neither Raman nor infrared", "gruneisen_parameter": 0.82, "slope_cm-1_per_GPa": 8.0, "kinetic_energy_and_motion": "O 79%, Al 21%; stretches Al–O"}], "bulk_modulus_GPa": 94}, "ground_state": {"method": "r²SCAN", "program": "dft", "energy_above_hull_meV_per_atom": 0, "magnetic_order": "none"}, "notes_on_the_results": {"notes": ["A separate calculation of its harmonic spectrum, by frozen waves, found no imaginary mode at its own wavevectors."]}, "run_times": {"this_property": ["r²SCAN relaxation in a fixed cell, 3 runs (23 atoms, 5×5×5 k-mesh): from 10 s (1 step) to 15 s (4 steps) on 16 vCPUs (AMD EPYC), summing to 39 s.", "r²SCAN DFPT Γ-point phonons with their ground state, 3 runs (23 atoms, 3×3×3 k-mesh): 39 to 41 s each on 16 vCPUs (AMD EPYC), summing to 2.0 min.", "Together these used 42 vCPU-minutes."]}}